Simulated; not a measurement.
{"formula": "ZnBeS2", "space_group": "Cm", "property": "Seebeck coefficient against doping and temperature", "of": {"carriers": "holes"}, "method": {"name": "Boltzmann equation at a constant relaxation time, on r²SCAN's bands with spin–orbit coupling", "program": "The DFT code and BoltzTraP2 26.3.1", "known_error": "In our only tests with gaps over 1 eV in r²SCAN, on three oxides and TiCoSb, whose gaps reach 2.2 eV, it fell short of all 14 measured coefficients, typically by a third."}, "notes": ["BoltzTraP2 interpolated the bands from 533 k-points that symmetry leaves distinct, and misses further points near the edges by about 1 meV.", "Each mass is that of one parabolic band with as many holes and the same conductivity or Seebeck coefficient.", "The values without an axis are for grains of all orientations side by side. In so low a symmetry the axes are the conductivity's principal ones, which are found anew at each doping and temperature.", "While one sign of carrier conducts, the coefficient depends on how the relaxation time changes with energy, and not on its length. The second set of values has scattering in proportion to the density of states, which in doped crystals missed measurements by more, nearly always falling short, and sometimes had the wrong sign.", "Doping only moves the Fermi level in the static crystal's bands, which is crude at 10²¹ per cm³. Phonon drag and polarons are left out, and whether the crystal can be so doped or so heated isn't calculated.", "The remaining notes are on the crystal's structure and ground state.", "The gap in r²SCAN is typically 20 to 30% too narrow, by our tests."], "structure": {"cell": {"a": 11.983, "b": 3.611, "c": 6.317, "beta": 99.55}, "sites": [["Zn", "2a", 0, 0, 0], ["Zn", "2a", 0.2434, 0, 0.7345], ["Be", "2a", 0.4926, 0, 0.4851], ["Be", "2a", 0.7488, 0, 0.2483], ["S", "2a", 0.1962, 0, 0.0763], ["S", "2a", 0.4392, 0, 0.7849], ["S", "2a", 0.6717, 0, 0.5272], ["S", "2a", 0.9284, 0, 0.3209]], "relaxed_in": "r²SCAN", "starting_structure": "a calculated one from the Alexandria database"}, "values": {"net_doping_per_cm3": [1e+18, 1e+19, 1e+20, 1e+21], "seebeck_coefficient_microvolt_per_K": {"300 K": [487, 292, 124, 63], "600 K": [605, 408, 226, 111], "900 K": [689, 491, 301, 150]}, "seebeck_coefficient_with_scattering_by_density_of_states_microvolt_per_K": {"300 K": [424, 232, 69, 15], "600 K": [519, 323, 138, 36], "900 K": [586, 388, 198, 66]}, "seebeck_coefficient_by_axis_microvolt_per_K": {"best conducting": {"300 K": [484, 290, 119, 53], "600 K": [592, 395, 211, 97], "900 K": [669, 472, 282, 135]}, "second": {"300 K": [490, 295, 128, 64], "600 K": [612, 415, 233, 110], "900 K": [692, 494, 304, 145]}, "third": {"300 K": [514, 321, 169, 94], "600 K": [704, 507, 324, 158], "900 K": [784, 586, 390, 198]}}, "conductivity_over_relaxation_time_1e18_per_ohm_m_s": {"300 K": [0.046, 0.45, 4.1, 28], "600 K": [0.038, 0.37, 3.5, 28], "900 K": [0.032, 0.32, 3.1, 27]}, "conductivity_over_relaxation_time_by_axis_1e18_per_ohm_m_s": {"best conducting": {"300 K": [0.098, 0.96, 8.5, 47], "600 K": [0.075, 0.75, 6.9, 46], "900 K": [0.06, 0.59, 5.6, 43]}, "second": {"300 K": [0.034, 0.34, 3.1, 24], "600 K": [0.029, 0.29, 2.8, 23], "900 K": [0.025, 0.25, 2.5, 22]}, "third": {"300 K": [0.006, 0.06, 0.62, 14], "600 K": [0.0083, 0.083, 0.9, 14], "900 K": [0.011, 0.11, 1.2, 15]}}, "fermi_level_below_the_valence_band_top_eV": {"300 K": [-0.08, -0.02, 0.07, 0.25], "600 K": [-0.23, -0.11, 0.03, 0.23], "900 K": [-0.41, -0.23, -0.04, 0.2]}, "conductivity_mass_in_electron_masses": {"300 K": [0.61, 0.62, 0.69, 1.0], "600 K": [0.75, 0.76, 0.8, 1.0], "900 K": [0.88, 0.88, 0.91, 1.1]}, "seebeck_mass_in_electron_masses": {"300 K": [0.95, 0.96, 1.0, 2.1], "600 K": [1.2, 1.2, 1.3, 2.0], "900 K": [1.5, 1.5, 1.6, 2.0]}, "highest_power_factor_over_relaxation_time_1e10_W_per_m_K2_s": {"300 K": 11, "600 K": 34, "900 K": 59}, "doping_at_that_power_factor_per_cm3": {"300 K": 1e+21, "600 K": 1e+21, "900 K": 1e+21}, "seebeck_coefficient_at_that_power_factor_microvolt_per_K": {"300 K": 63, "600 K": 111, "900 K": 150}, "with_a_coefficient_of_at_least_100_microvolt_per_K": {"highest_power_factor_over_relaxation_time_1e10_W_per_m_K2_s": {"300 K": 6.2}, "doping_at_that_power_factor_per_cm3": {"300 K": 8e+19}, "seebeck_coefficient_at_that_power_factor_microvolt_per_K": {"300 K": 135}}, "gap_of_these_bands_eV": 3.49}, "ground_state": {"method": "r²SCAN", "program": "dft", "energy_above_hull_meV_per_atom": 23, "magnetic_order": "none"}, "notes_on_the_results": {"notes": ["The bands have a gap of 3.49 eV, against a gap of 3.49 eV without spin–orbit coupling.", "Within 0.3 eV of their top, the valence bands have maxima at Γ (one valley), at Γ (one valley, 0.17 eV lower) and at Γ (one valley, 0.26 eV lower).", "The highest power factor is sought among the dopings of 10¹⁷ to 10²¹ per cm³ that give the coefficient the carriers' own sign, and leave the Fermi level within 0.5 eV of the gap. At 300, 600 and 900 K it is still rising at one of those limits. At 300 K its coefficient is under 100 μV/K in size, so the carriers' own conduction of heat would leave a poor thermoelectric."]}, "run_times": {"this_property": ["r²SCAN+SOC single point with band energies, 3 runs (8 atoms, 80 k-points): from 12 s (bands at 82 k-points) to 24 s (bands at 232 k-points) on 16 vCPUs, summing to 60 s.", "BoltzTraP2, band interpolation and Boltzmann transport (8 atoms, 16 bands, 533 irreducible k-points): 9 s on 4 vCPUs (Intel Xeon).", "BoltzTraP2, band interpolation and search for valleys (8 atoms, 16 bands, 533 irreducible k-points): 5 s on 4 vCPUs (Intel Xeon).", "Together these used 17 vCPU-minutes."]}}